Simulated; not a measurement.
{"formula": "Ca4Se3S", "space_group": "P4/mmm", "property": "effective masses", "method": {"name": "r²SCAN+rVV10 without spin–orbit coupling or phonons, as the bare bands' conductivity masses, averaged over each edge's carriers at 300 K", "program": "The DFT code and BoltzTraP2 26.3.1", "known_error": "In our tests against HSE06 with spin–orbit coupling, r²SCAN's mean masses were 8% off for the electrons of 12 semiconductors and 13% off for the holes of nine, which were mostly too light."}, "notes": ["A carrier's mass is the harmonic mean over directions.", "The distance to the next band is the least at one k-point, among the states within 0.1 eV of the edge.", "Spin–orbit coupling splits a degenerate valence top, and can make the holes' density-of-states mass lighter.", "The remaining notes are on the crystal's structure and ground state.", "The gap in r²SCAN+rVV10 is typically 20 to 30% too narrow, by our tests."], "values": {"electron_mass_mₑ": 0.41, "electron_masses_by_direction_mₑ": {"in the ab plane": 0.4, "along c": 0.42}, "electron_density_of_states_mass_mₑ": 0.95, "effective_density_of_conduction_states_at_300_K_per_cm3": 2.3e+19, "conduction_bottom_at": "Γ", "distance_to_the_next_conduction_band_eV": 0.0, "hole_mass_mₑ": 0.75, "hole_masses_by_direction_mₑ": {"in the ab plane": 0.66, "along c": 1.1}, "hole_density_of_states_mass_mₑ": 1.2, "effective_density_of_valence_states_at_300_K_per_cm3": 3.5e+19, "valence_top_at": "Γ", "distance_to_the_next_valence_band_eV": 0.0}, "structure": {"cell": {"a": 4.139, "c": 11.698}, "sites": [["Ca", "1a", 0, 0, 0], ["Ca", "1b", 0, 0, 0.5], ["Ca", "2h", 0.5, 0.5, 0.2556], ["Se", "1c", 0.5, 0.5, 0], ["Se", "2g", 0, 0, 0.2518], ["S", "1d", 0.5, 0.5, 0.5]], "relaxed_in": "r²SCAN+rVV10", "starting_structure": "a calculated one from the Open Quantum Materials Database"}, "ground_state": {"method": "r²SCAN+rVV10", "program": "dft", "energy_above_hull_meV_per_atom": 9, "magnetic_order": "none"}, "notes_on_the_results": {"notes": ["Two bands meet at the valence top."]}, "run_times": {"this_property": ["r²SCAN+rVV10 single point with band energies (8 atoms, 50 k-points, bands at 40 k-points): 11 s on 4 vCPUs (AMD EPYC).", "r²SCAN+rVV10 single point with band energies, 5 runs (8 atoms, 50 k-points): from 9 s (bands at 127 k-points) to 19 s (bands at 320 k-points) on 16 vCPUs (AMD EPYC), summing to 70 s.", "BoltzTraP2, band interpolation and Boltzmann transport (8 atoms, 6 bands, 592 irreducible k-points): 13 s on 4 vCPUs (Intel Xeon).", "Together these used 20 vCPU-minutes."]}}